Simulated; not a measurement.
{"formula": "HoAuPb", "space_group": "F-43m", "property": "orbital make-up of the electronic states", "method": {"name": "r²SCAN, with Löwdin's projections of the states", "program": "our DFT code", "known_error": "In our tests on 61 crystals, our DFT code and VASP agreed within 0.05 eV on a centre and 1 point on a share nine times in ten, but another choice of orbitals often changes a share by 10 to 60% of itself, and typically moves a centre by 0.1 eV, or by 0.3 for an early metal's d and 0.7 for a metal's p."}, "notes": ["Our DFT code projects the states on free atoms' orbitals, made orthogonal by Löwdin's method, and our own script averages over energy, so counts and shares are approximate.", "A shell's centre is the mean energy of the middle 80% of its filled states, over all its element's atoms, and its marks are the means around their 10% and 90% points. Its count includes its share of the bonds, so a formally empty shell has one too.", "Energies are from the Fermi level, and states are counted down to −12 eV, or −17 for Ho 5d, Pb 6s and Pb 6p. A shell may have gaps between its marks, so its centre is a mean and needn't be a level. Weight in a distant band can pull a mark far out, and the centre too.", "Densities of states are of both spins, and are converged to about 5%, except beside narrow peaks and in dips. Those at the Fermi level are averaged over about 0.1 eV, so beside a steep edge they take in its tail.", "The rest of the states lies in shells that aren't named, such as most elements' outer s, or in no orbital, as between the atoms. Most metals' empty p shells aren't projected on, so their neighbours' counts and shares take in part of that weight.", "The d shell of Ho is wide enough to take in part of the neighbours' states, so its weight in the filled states and at the Fermi level can be too high.", "These states are calculated without spin–orbit coupling, which would split Au 5d and Pb 6p.", "The remaining notes are on the crystal's structure and ground state.", "Ho is calculated as trivalent, with its 4f electrons held in the core, so their moment and levels are left out. Its PAW file is pslibrary's, regenerated with an added f projector that was set by agreement with VASP.", "The ground state's values with spin–orbit coupling are our DFT code's without it, plus the changes that VASP finds in r²SCAN, since our DFT code can't add it with our PAW files that hold 4f electrons in the core."], "caution": "The crystal's structure or ground state is in some doubt; see the notes after the results.", "values": {"filled_shells": {"Ho 5d": {"electrons_per_atom": 2.1, "centre_eV": -2.92, "lower_mark_eV": -7.4, "upper_mark_eV": -0.8}, "Au 5d": {"electrons_per_atom": 9.5, "centre_eV": -5.6, "lower_mark_eV": -6.1, "upper_mark_eV": -4.9}, "Pb 6s": {"electrons_per_atom": 1.6, "centre_eV": -9.21, "lower_mark_eV": -10.2, "upper_mark_eV": -4.2}, "Pb 6p": {"electrons_per_atom": 3.1, "centre_eV": -2.76, "lower_mark_eV": -6.0, "upper_mark_eV": -1.1}}, "states_at_the_fermi_level_per_eV_per_atom": 0.034, "mean_states_per_eV_per_atom_in_ranges_from_the_fermi_level": {"−1.5 to 0 eV": 0.46, "−0.3 to 0 eV": 0.056, "0 to 0.3 eV": 0.066, "0 to 1.5 eV": 0.37}, "shares_at_the_fermi_level_percent": {"Ho 5d": 68, "Pb 6p": 20, "Au 5d": 5, "the rest": 7}, "states_at_the_fermi_level_per_eV_per_atom_of_its_element": {"Ho 5d": 0.07, "Au 5d": 0.005, "Pb 6s": 0.0, "Pb 6p": 0.021}}, "structure": {"cell": {"a": 6.756}, "sites": [["Ho", "4a", 0, 0, 0], ["Au", "4c", 0.25, 0.25, 0.25], ["Pb", "4b", 0.5, 0.5, 0.5]], "relaxed_in": "r²SCAN", "starting_structure": "a measured one from the Crystallography Open Database"}, "ground_state": {"method": "r²SCAN", "program": "our DFT code", "energy_above_hull_meV_per_atom": 0, "magnetic_order_without_4f_moments": "none"}, "notes_on_the_results": {"notes": ["Within 1.5 eV of the Fermi level the density of states, per eV and atom and averaged over about 0.1 eV, is highest (1.34) at −1.40 eV. It stays above half of that from −1.68 to −1.12 eV, which reaches beyond those 1.5 eV. Within 1.5 eV of the Fermi level it is lowest (0.028) at +0.05 eV.", "The remaining notes are on the crystal's structure and ground state.", "The ground state's bands, in r²SCAN, touch or overlap only slightly, and that functional can close a real gap."]}, "run_times": {"this_property": ["Our DFT code, r²SCAN single point with density of states (3 atoms, 9×9×9 k-mesh, 17×17×17 k-mesh for the density of states): 21 s on 4 vCPUs (AMD EPYC)."]}}